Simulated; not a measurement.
{"formula": "Cu2V2O7", "space_group": "C2/c", "property": "magnetic ground state among collinear orders", "method": {"name": "r²SCAN+U (U = 3 eV on Cu and 1 eV on V)", "program": "dft", "known_error": "It can choose the wrong order, or give one to a crystal that really has none, and on three antiferromagnets of divalent Cu in our tests, r²SCAN with a U made the strongest coupling 1.3 to 1.9 times the measured one. Its competing phases and elements may have used any of our builds. Put on one zero, their energies agreed within 0.13 meV per atom in nine of ten, but about one magnetic run in fifty ended in another state."}, "notes": ["The moments are spins alone, and a site's is that within a sphere whose radius is about 0.4 of its atom's shortest bond.", "A label such as O3 counts that element's sites, in the structure's order.", "A crystal with this formula and space group has been made, but this one began from another, predicted structure, and needn't have the same arrangement of atoms.", "In our tests on ten oxides and oxychlorides of divalent Cu, the gap in r²SCAN with a U missed measured ones by 0.4 eV on average, and was from 1.0 too narrow to 0.4 too wide."], "caution": "Some of these results are doubtful; see the notes after them.", "values": {"magnetic_order": "antiferromagnetic", "kind_of_order_is_decided_in_this_method": true, "net_moment_μB_per_formula_unit": 0.0, "site_moments_μB": {"Cu": [0.64, -0.64], "O3": [0.07, -0.07]}, "list_of_orders": [{"order": "the ground state's order (spins opposed in all of the Cu–Cu pairs at 3.22 Å, all at 3.48 Å, none at 4.36 Å, all at 4.96 Å and none at 5.00 Å)", "energy_meV_per_magnetic_atom": -42}, {"order": "spins opposed in none of the Cu–Cu pairs at 3.22 Å, all at 3.48 Å, all at 4.36 Å, all at 4.96 Å and all at 5.00 Å", "energy_meV_per_magnetic_atom": -42}, {"order": "spins opposed in all of the Cu–Cu pairs at 3.22 Å, all at 3.48 Å, all at 4.36 Å, half at 4.96 Å and none at 5.00 Å", "energy_meV_per_magnetic_atom": -41}, {"order": "spins opposed in none of the Cu–Cu pairs at 3.22 Å, all at 3.48 Å, none at 4.36 Å, half at 4.96 Å and all at 5.00 Å", "energy_meV_per_magnetic_atom": -40}, {"order": "parallel spins", "energy_meV_per_magnetic_atom": 0}]}, "structure": {"cell": {"a": 7.599, "b": 10.371, "c": 6.959, "beta": 105.42}, "sites": [["Cu", "8f", 0.2195, 0.0154, 0.0445], ["V", "8f", 0.2109, 0.244, 0.7035], ["O", "4e", 0, 0.7086, 0.25], ["O", "8f", 0.1354, 0.1774, 0.1232], ["O", "8f", 0.1839, 0.3499, 0.4853], ["O", "8f", 0.2084, 0.077, 0.7825]], "relaxed_in": "r²SCAN+U (U = 3 eV on Cu and 1 eV on V)", "starting_structure": "a calculated one from the Alexandria database"}, "ground_state": {"method": "r²SCAN+U", "program": "dft", "energy_above_hull_meV_per_atom": 64}, "notes_on_the_results": {"notes": ["By their coarse meshes of k-points, the list's energies can be several meV off.", "The crystal lies 64 meV per atom above another structure of this formula, a measured one (COD 9009357) in space group C2/c too but with its atoms arranged differently.", "Spins are opposed in all of the Cu–Cu pairs at 3.24 Å and in all at 3.49 Å. The spins form alternating (111) layers, 1.9 to 2.1 Å apart.", "This is the lowest state found from 13 collinear starts. The list's distances and energies, per Cu, are from rougher runs with fewer k-points, on the structure relaxed from parallel spins. With the two compared states relaxed and with the full k-points, this state lies 46 meV per Cu below parallel spins. The list leaves out further states, from −39 up.", "The electrons with a U may settle in several states, and this is the lowest that a search found in this cell."]}}